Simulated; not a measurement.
{"formula": "Sm(SeO3)Cl", "space_group": "Pnma", "property": "point defect", "of": {"defect": "Cl vacancy"}, "method": {"name": "r²SCAN supercell at one k-point, searched from several starting structures in PBEsol, corrected for its size, and set against HSE06's band edges", "program": "VASP 6.6.1, with our DFT code for the band edges and the permittivity, and pydefect 0.10.1 for the correction", "known_error": "Seven anion vacancies' levels were 0.6 eV from measured ones on average; formation energies were 0.5 eV off for Schottky and Frenkel pairs, nearly all in halides, and a like calculation of neutral oxygen vacancies was 0.8 eV off."}, "notes": ["Charges from +1 to −1 were calculated, in a supercell of 48 atoms whose images lie 10.2 Å apart. There, at one mean-value k-point, away from Γ, VASP relaxed seven defect structures with PBEsol, and then, with r²SCAN, the best at each charge that the defect held. A relaxation stops, often at its first step in the second functional, once it is predicted to gain under 4 meV more in the first or 8 meV in the second, and that gain is counted. One that runs out of steps may have up to 50 meV left. The size correction (after Kumagai and Oba) uses a static permittivity of 7.7 to 9.0 by axis.", "Aligned by the mean electrostatic potential, HSE06's valence-band top lies 0.59 eV below r²SCAN's, and its conduction-band bottom 0.44 eV above r²SCAN's, whose gap is 5.01 eV with the supercell's settings. The 4f electrons of Sm are held in the core, so any band edge, level or trapping that they would bring is left out. Unless it is said below, a deep level stays put while those edges move, so its depth changes by that edge's shift.", "The remaining notes are on the crystal's structure and ground state.", "Sm is calculated as trivalent, with its 4f electrons held in the core, so their moment and levels are left out. Its PAW file is pslibrary's, regenerated with an added f projector that was set by agreement with VASP.", "Sm's empty 4f level may really lie below the conduction band, and narrow the gap.", "The gap in r²SCAN is usually too narrow, unless a real 4f level lies inside it."], "caution": "Some of these results are doubtful; see the notes after them.", "values": {"host_band_gap_eV": 6.04, "stable_charges": [1], "further_charges_may_be_stable": true, "transition_levels": [], "formation_energy_with_fermi_level_at_valence_band_top_eV": {"+1": -1.14}, "formation_energy_with_fermi_level_in_mid_gap_eV": 1.88, "growth_for_these_energies": {"chemical_potentials_from_elements_at_0_K_eV": {"Cl": -1.19}, "in_equilibrium_with": ["elemental Se", "solid Sm₃O₂(SeO₃)₂Cl from OQMD", "solid Sm₂O(SeO₃)₂ from OQMD"]}}, "structure": {"cell": {"a": 7.38, "b": 7.104, "c": 8.974}, "sites": [["Sm", "4c", 0.1087, 0.25, 0.0382], ["Se", "4c", 0.213, 0.25, 0.6308], ["Cl", "4c", 0.4438, 0.25, 0.1823], ["O", "4c", 0.2519, 0.25, 0.8145], ["O", "8d", 0.143, 0.5754, 0.0688]], "relaxed_in": "r²SCAN", "starting_structure": "a calculated one from the Materials Project"}, "ground_state": {"method": "r²SCAN", "program": "our DFT code", "energy_above_hull_meV_per_atom": 0, "magnetic_order_without_4f_moments": "none"}, "notes_on_the_results": {"notes": ["At a charge of +1, its 2 nearest Sm (at first 2.79 Å away) move about 0.15 Å outwards, and its 2 nearest O (at first 3.36 Å away) move about 0.1 Å inwards. At a charge of −1, one Se atom nearby moves 1.3 Å towards the site, and then has 2 O at 1.74 to 1.78 Å.", "By these energies the crystal can't form from Cl₂ and O₂ at 1000 K and 1 bar (−1.20 eV for Cl and −1.10 eV for O), so the growth that needs the least of those gases is taken, whether or not it is the best. The competing phases have Sm only as trivalent, so a real phase with another valence could raise the defect's least cost.", "The following capture's numbers are only for information, and aren't settled, since the energy of one of its two charges isn't. At a charge of −1 the defect can capture a hole from the valence-band top, which frees 3.55 eV. The atoms then move, by 14.0 amu^½ Å in mass-weighted distance, and give 1.58 eV to phonons, so the emission peaks at 1.97 eV. Of that relaxation, 0.36 eV is the correction for the cell's size, mostly for the ions' polarisation beyond it. The motion and its forces are only those within the cell. By the forces that set off that motion, the phonons' mean energy is 47 meV, and so the Huang–Rhys factor is 34. That makes the band 0.64 eV wide at half its height in the cold, and 0.76 eV at 300 K. The two states' parabolas cross 0.61 eV up, which is the classical barrier to capture without light. Any error in HSE06's gap passes into these energies. This capture is at the level (0/−1), 3.55 eV above the valence-band top and 2.49 eV below the conduction-band bottom. That isn't among the levels above, since the state at a charge of 0 misses being stable by 0.41 eV where it comes nearest. In that state, with one unpaired electron and 58% of the atoms' spin on one Se, its 2 nearest Sm (at first 2.79 Å away) move about 0.2 Å outwards, and its 2 nearest O (at first 3.36 Å away) move about 0.1 Å inwards.", "At a charge of −1, but for the move of the conduction-band bottom to HSE06's, electrons are bound hardly more deeply than in the perfect crystal, if at all, and may lie on the host. So that charge isn't counted. Whether a charge more negative than +1 is stable isn't known, since that turns on an energy that this method can't give.", "These numbers aren't settled, and are only for information. With the Fermi level at the valence-band top, the formation energy came out at 3.22 eV at a charge of 0 and 6.77 eV at −1. Counted from the valence-band top, the runs put the level (+1/−1) at 3.95 eV.", "With the Fermi level less than 1.14 eV above the valence-band top its energy is below zero, so it would form until it had pushed the Fermi level back.", "Only the nearest neighbours are listed, so longer bonds may be left out. HSE06 often makes so wide a gap too narrow, by a few tenths of an eV or, in the widest, by over 2 eV, so levels may lie further from one edge or both than is given, and one just inside the true gap may be missed. The edges' error also passes into the formation energies of charged states, and of those with a shallow or localised carrier."]}, "run_times": {"this_property": ["Our DFT code, r²SCAN single point (24 atoms, 24 k-points): 25 s on 4 vCPUs (Intel Xeon).", "Our DFT code, HSE06 single point with band energies (24 atoms, 3×3×3 k-mesh, bands at 3 k-points): 4.9 min on 16 vCPUs (Intel Xeon).", "Our DFT code, r²SCAN single point with band energies (24 atoms, 54 k-points, bands at 4 k-points): 47 s on 4 vCPUs (Intel Xeon).", "Our DFT code, r²SCAN DFPT Γ-point phonons, permittivity and Born charges with their ground state (24 atoms, 24 k-points, 32-point k-mesh for the field's response in a reduced basis): 9.6 min on 16 vCPUs (AMD EPYC).", "pydefect, finite-size charge corrections, 12 runs: 2 to 4 s each on 4 vCPUs, summing to 32 s.", "Its runs, timed or not, include those on the perfect crystal, and any on an element, but not those behind its hull of competing phases."]}}